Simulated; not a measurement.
{"formula": "LaCoGeSi", "space_group": "P2_1/m", "property": "orbital make-up of the electronic states", "method": {"name": "r²SCAN, with Löwdin's projections of the states", "program": "our DFT code", "known_error": "In our tests on 61 crystals, our DFT code and VASP agreed within 0.05 eV on a centre and 1 point on a share nine times in ten, but another choice of orbitals often changes a share by 10 to 60% of itself, and typically moves a centre by 0.1 eV, or by 0.3 for an early metal's d and 0.7 for a metal's p."}, "notes": ["Our DFT code projects the states on free atoms' orbitals, made orthogonal by Löwdin's method, and our own script averages over energy, so counts and shares are approximate.", "A shell's centre is the mean energy of the middle 80% of its filled states, over all its element's atoms, and its marks are the means around their 10% and 90% points. Its count includes its share of the bonds, so a formally empty shell has one too.", "Energies are from the Fermi level, and states are counted down to −12 eV, or −17 for La 5d, Ge 4s, Ge 4p and Si 3p. A shell may have gaps between its marks, so its centre is a mean and needn't be a level. Weight in a distant band can pull a mark far out, and the centre too.", "Densities of states are of both spins, and are converged to about 5%, except beside narrow peaks and in dips. Those at the Fermi level are averaged over about 0.1 eV, so beside a steep edge they take in its tail.", "The rest of the states lies in shells that aren't named, such as most elements' outer s, or in no orbital, as between the atoms. Most metals' empty p shells aren't projected on, so their neighbours' counts and shares take in part of that weight.", "The d shell of La is wide enough to take in part of the neighbours' states, so its weight in the filled states and at the Fermi level can be too high.", "The f shell of La is empty in the free atom, so its count is mixed in from other states, and its weight in the filled states and at the Fermi level depends much on the projection.", "The remaining notes are on the crystal's structure and ground state.", "r²SCAN puts the magnetic metals Cr, Fe and Co too low in energy beside many of their compounds, so one that has been made can seem unstable, most of all where that element is among its competing phases.", "r²SCAN can give a metal moments that are too large, or that the real one lacks, and can choose the wrong order."], "values": {"filled_shells": {"La 5d": {"electrons_per_atom": 2.3, "centre_eV": -2.74, "lower_mark_eV": -8.5, "upper_mark_eV": -0.5}, "La 4f": {"electrons_per_atom": 0.2, "centre_eV": -1.83, "lower_mark_eV": -5.8, "upper_mark_eV": -0.2}, "Co 3d": {"electrons_per_atom": 8.0, "centre_eV": -1.95, "lower_mark_eV": -3.6, "upper_mark_eV": -0.7}, "Ge 4s": {"electrons_per_atom": 1.4, "centre_eV": -8.57, "lower_mark_eV": -10.3, "upper_mark_eV": -5.0}, "Ge 4p": {"electrons_per_atom": 2.8, "centre_eV": -2.81, "lower_mark_eV": -7.9, "upper_mark_eV": -0.9}, "Si 3p": {"electrons_per_atom": 2.9, "centre_eV": -3.63, "lower_mark_eV": -7.9, "upper_mark_eV": -1.0}}, "states_at_the_fermi_level_per_eV_per_atom": 0.44, "mean_states_per_eV_per_atom_in_ranges_from_the_fermi_level": {"−1.5 to 0 eV": 0.82, "−0.3 to 0 eV": 0.57, "0 to 0.3 eV": 0.38, "0 to 1.5 eV": 0.44}, "shares_at_the_fermi_level_percent": {"Co 3d": 39, "La 5d": 24, "Si 3p": 13, "Ge 4p": 12, "La 4f": 5, "Ge 4s": 2, "the rest": 6}, "states_at_the_fermi_level_per_eV_per_atom_of_its_element": {"La 5d": 0.43, "La 4f": 0.081, "Co 3d": 0.68, "Ge 4s": 0.037, "Ge 4p": 0.21, "Si 3p": 0.23}}, "structure": {"cell": {"a": 4.358, "b": 4.157, "c": 8.414, "beta": 103.87}, "sites": [["La", "2e", 0.117, 0.25, 0.2116], ["Co", "2e", 0.3718, 0.25, 0.6071], ["Ge", "2e", 0.4378, 0.25, 0.9009], ["Si", "2e", 0.8173, 0.25, 0.5021]], "relaxed_in": "r²SCAN", "starting_structure": "a guess, made by putting other elements into another crystal's structure, and relaxing or resizing it with learned potentials"}, "ground_state": {"method": "r²SCAN", "program": "our DFT code", "energy_above_hull_meV_per_atom": 5, "magnetic_order": "ferromagnetic"}, "notes_on_the_results": {"notes": ["Within 1.5 eV of the Fermi level the density of states, per eV and atom and averaged over about 0.1 eV, is highest (1.25) at −1.40 eV. Within 1.5 eV of the Fermi level it is lowest (0.36) at +1.10 eV."]}, "run_times": {"this_property": ["Our DFT code, r²SCAN single point with density of states (8 atoms, 405 k-points, 2,048-point k-mesh for the density of states, spin-polarised): 70 s on 16 vCPUs (AMD EPYC)."]}}